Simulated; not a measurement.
{"material": "amorphous SiO₂/largely crystalline HfO₂ with an oxide layer of 50% Ge and 50% Ra", "family": "dipole layers between amorphous silica and largely crystalline hafnia", "design": {"dopant": "Ra", "codopant": "Ge", "share": 50}, "added_cations_1e14_per_cm2": {"Ge": 3.63, "Ra": 3.63}, "method": "Learned potentials made this structure. NEP89 quenched the two films, and PET-MAD relaxed them, and then, with every mass set to 25 u, melted the middle of the stack at 5000 K, held it at 3200 K for 4.5 ps, cooled it to 1400 K in 9 ps and then to 100 K, and relaxed it. r²SCAN at 500 eV (PAW, Γ point, dipole correction) then relaxed it for up to 12 steps, towards 0.12 eV/Å. Atoms tagged 0 stayed where the potentials put them, and those tagged 2 moved as one body. The undoped stacks' and crystalline oxides' values were calculated beforehand in the DFT code, with the same PAW files. A threshold shift is the vacuum step of a blank, which is the same stack with a layer of HfO₂, less this stack's.", "check_against_measurements": "This method missed its check: for six elements, differences between mean shifts were 0.32 V off, where 0.25 was allowed and predicting no change gives 0.44. That supports a large change's direction, and not its size. The other quantities are unchecked. No measured shift was compared for Ge. No measured shift was compared for Ra.", "limits": "There is no silicon channel, gate metal or fixed charge, and the layer was put at the interface by hand. The potentials have no explicit long-range electrostatics. PET-MAD's energies favour large dipoles more than r²SCAN's do, so it probably exaggerates differences between layers. The slab's free faces can set its gap. The melt's height is fixed by an assumed volume for each oxide, which the added thickness mostly repeats.", "note": "This is one small glass. Its step scatters from glass to glass by 0.6 to 1.2 V, depending on the layer, so only the mean of many is a prediction. A state's shares are as the DFT code divides it among the atoms, and another division would give other shares.", "zero_of_the_shifts": "The blank only adds HfO₂ to HfO₂, which should shift nothing, yet its vacuum step lies 0.26 ± 0.05 V from that of the stack with no layer, for an unknown cause. So the zero of these shifts is unsure by about that much, and those from the blank were mostly more negative than the measured ones.", "threshold_shift_of_all_cells_V": {"mean": -0.895, "standard_error": 0.082, "cells": 118, "mean_from_the_stack_with_no_layer": -0.644}, "r2SCAN": {"vacuum_step_hafnia_less_silica_eV": -1.465, "slab_gap_eV": 3.598, "highest_filled_state_shares": {"Si": 0.0, "O": 0.95, "Hf": 0.05, "Ge": 0.0, "Ra": 0.0}, "lowest_empty_state_shares": {"Si": 0.0, "O": 0.51, "Hf": 0.48, "Ge": 0.01, "Ra": 0.0}, "threshold_shift_V": 0.304, "largest_force_left_eV_per_angstrom": 0.101, "dopants": {"Ge": {"effective_coordination_number": 4.09, "oxygen_bond_angstrom": 1.775, "share_of_its_oxygens_on_Si": 0.33, "share_of_its_oxygens_on_Hf": 0.47}, "Ra": {"effective_coordination_number": 6.18, "oxygen_bond_angstrom": 2.822, "share_of_its_oxygens_on_Si": 0.23, "share_of_its_oxygens_on_Hf": 0.73}}, "Si_O_Si_bridges": 44, "oxygens_on_one_Si": 8, "O_O_bonds": 0}, "structure_from_the_learned_potentials": {"cell_angstrom": [10.5, 10.5, 30.0], "elements": "Si Si O O Si O Si O Si Si O O O O O O Si O O Si O O Si O O O O O Si O O O O Si O O Si Si O O Si O Si Si O O Si Si O O O O O O Si O O O O O O O Si O O Si O Si Si O O Si O O O O O O Hf O Hf O O O Hf O O O O O O O Hf O O Hf O O O Hf O Hf Hf Hf Hf O Hf O Hf Hf O Hf O O O O O Hf O O Hf Hf O O Hf Hf O O O O O O O O O Hf Hf O O O Hf O Hf Hf O Ge Ge O O Ra O Ra O O Ge O O O O O Ge Ra Ra O", "tags": "01010000111000011101111001001111111001100001110001010110001110011110111022211112211121111122122211112122122121122121211221212111121112221121111211111111111111111111", "positions_angstrom": [[4.026, 0.804, 6.149], [9.328, 3.829, 10.694], [7.85, 9.579, 5.303], [7.621, 6.529, 10.091], [6.425, 9.243, 6.06], [7.815, 1.216, 8.517], [9.622, 6.257, 5.978], [5.628, 2.714, 8.796], [4.407, 8.067, 10.675], [2.625, 2.532, 10.898], [0.171, 1.293, 13.71], [0.784, 2.546, 5.458], [5.471, 4.987, 5.509], [0.204, 5.222, 5.278], [9.85, 6.064, 7.597], [5.332, 7.671, 9.402], [7.012, 2.22, 9.492], [5.768, 7.353, 14.576], [6.724, 6.075, 7.57], [6.319, 6.389, 9.124], [10.463, 4.302, 9.659], [3.502, 3.636, 10.116], [9.591, 1.172, 12.5], [9.876, 7.841, 5.631], [8.093, 5.905, 5.469], [1.962, 9.481, 8.984], [2.8, 4.302, 5.397], [1.184, 4.244, 7.471], [8.206, 6.421, 11.594], [6.693, 1.334, 10.811], [0.199, 8.205, 10.343], [1.999, 1.606, 9.681], [7.207, 6.061, 12.813], [4.656, 3.973, 9.082], [5.513, 5.147, 9.75], [3.598, 0.368, 7.682], [8.024, 10.09, 8.426], [1.617, 8.016, 9.594], [4.439, 9.665, 10.945], [4.524, 2.376, 5.993], [1.084, 0.961, 5.761], [5.212, 10.276, 5.676], [9.383, 9.387, 5.873], [9.447, 8.991, 10.941], [9.954, 10.328, 11.689], [3.609, 1.524, 11.739], [1.238, 4.073, 5.859], [2.177, 0.593, 8.471], [4.113, 4.438, 7.65], [8.798, 7.892, 11.956], [6.049, 7.687, 5.662], [2.859, 7.648, 10.581], [2.629, 0.649, 5.28], [8.312, 9.435, 9.871], [6.625, 1.469, 12.413], [6.734, 9.429, 7.663], [9.28, 9.691, 7.478], [1.032, 0.646, 7.349], [7.964, 3.489, 9.872], [9.621, 2.506, 11.583], [1.441, 6.547, 8.866], [10.432, 10.447, 5.18], [4.257, 4.004, 6.092], [6.14, 2.939, 12.777], [9.222, 5.142, 11.663], [4.655, 6.731, 13.443], [4.533, 5.161, 13.655], [0.467, 5.274, 8.491], [4.102, 0.088, 12.224], [2.935, 8.942, 18.519], [4.994, 7.346, 12.005], [6.55, 6.152, 5.976], [5.527, 9.913, 24.008], [7.993, 8.493, 22.666], [2.978, 10.036, 24.122], [1.469, 6.654, 20.306], [7.354, 0.152, 20.587], [0.254, 1.357, 22.056], [0.682, 1.394, 19.777], [0.0, 10.064, 24.165], [9.829, 1.49, 23.812], [1.521, 3.227, 20.428], [0.279, 8.301, 22.132], [4.14, 6.384, 19.68], [9.596, 4.827, 23.679], [0.109, 2.65, 16.038], [0.826, 8.277, 14.559], [9.568, 2.626, 19.678], [4.065, 3.648, 20.198], [0.014, 4.878, 21.906], [3.089, 6.694, 24.049], [8.017, 4.642, 22.495], [5.967, 1.555, 19.835], [0.592, 3.153, 23.958], [8.462, 6.519, 24.14], [6.749, 10.098, 22.439], [9.137, 8.182, 19.798], [8.06, 1.023, 13.06], [5.422, 5.177, 22.017], [3.672, 2.699, 17.53], [5.557, 1.437, 22.203], [4.555, 8.648, 19.91], [4.232, 8.376, 23.56], [1.922, 3.149, 22.433], [7.806, 6.891, 18.713], [2.745, 8.403, 22.146], [1.634, 10.099, 22.515], [2.59, 4.461, 17.911], [4.284, 1.19, 23.812], [8.176, 9.891, 18.893], [7.276, 6.185, 20.578], [9.654, 8.168, 23.717], [0.402, 6.579, 24.021], [5.402, 8.456, 21.805], [2.822, 4.941, 22.205], [7.069, 3.361, 20.378], [5.81, 1.88, 24.82], [5.656, 4.834, 19.903], [4.629, 0.11, 19.924], [8.68, 3.099, 24.521], [6.958, 6.468, 22.622], [8.945, 4.282, 20.491], [8.068, 1.009, 23.091], [3.193, 7.227, 13.978], [4.352, 5.077, 23.714], [5.6, 3.58, 14.566], [6.342, 5.654, 18.132], [1.383, 10.059, 20.477], [9.115, 5.336, 18.848], [3.508, 3.154, 23.883], [6.27, 8.439, 19.004], [0.511, 7.932, 17.603], [3.873, 3.426, 15.684], [5.58, 6.906, 23.996], [2.762, 1.285, 22.291], [1.715, 6.603, 22.451], [9.941, 8.506, 16.046], [5.453, 2.976, 18.324], [6.04, 4.432, 24.5], [10.035, 0.025, 18.752], [0.611, 8.373, 19.547], [6.54, 2.151, 15.456], [2.56, 4.901, 19.81], [6.869, 2.946, 23.581], [8.78, 7.121, 15.085], [2.472, 8.782, 14.457], [2.729, 10.272, 17.287], [3.376, 9.012, 15.951], [6.942, 4.922, 15.321], [3.98, 6.547, 16.862], [1.667, 3.25, 11.908], [8.193, 3.185, 17.121], [7.027, 0.859, 18.188], [2.135, 1.34, 18.317], [0.074, 1.042, 15.477], [1.313, 10.414, 16.118], [8.218, 8.453, 17.346], [4.098, 0.802, 16.88], [5.543, 0.352, 12.996], [9.245, 10.407, 15.73], [7.322, 6.42, 14.515], [6.228, 10.178, 15.696], [1.53, 4.211, 14.096], [3.046, 9.943, 13.274]]}, "structure_after_r2SCAN": {"cell_angstrom": [10.5, 10.5, 30.0], "elements": "Si Si O O Si O Si O Si Si O O O O O O Si O O Si O O Si O O O O O Si O O O O Si O O Si Si O O Si O Si Si O O Si Si O O O O O O Si O O O O O O O Si O O Si O Si Si O O Si O O O O O O Hf O Hf O O O Hf O O O O O O O Hf O O Hf O O O Hf O Hf Hf Hf Hf O Hf O Hf Hf O Hf O O O O O Hf O O Hf Hf O O Hf Hf O O O O O O O O O Hf Hf O O O Hf O Hf Hf O Ge Ge O O Ra O Ra O O Ge O O O O O Ge Ra Ra O", "tags": "01010000111000011101111001001111111001100001110001010110001110011110111022211112211121111122122211112122122121122121211221212111121112221121111211111111111111111111", "positions_angstrom": [[4.026, 0.804, 6.149], [9.294, 3.848, 10.68], [7.85, 9.579, 5.303], [7.585, 6.558, 10.098], [6.425, 9.243, 6.06], [7.815, 1.216, 8.517], [9.622, 6.257, 5.978], [5.628, 2.714, 8.796], [4.372, 8.138, 10.667], [2.578, 2.562, 10.881], [0.076, 1.424, 13.75], [0.784, 2.546, 5.458], [5.471, 4.987, 5.509], [0.204, 5.222, 5.278], [9.85, 6.064, 7.597], [5.306, 7.698, 9.408], [7.013, 2.23, 9.491], [5.643, 7.546, 14.555], [6.724, 6.075, 7.57], [6.292, 6.41, 9.125], [10.443, 4.322, 9.659], [3.475, 3.642, 10.086], [9.517, 1.236, 12.54], [9.876, 7.841, 5.631], [8.093, 5.905, 5.469], [1.956, 9.482, 8.968], [2.8, 4.302, 5.397], [1.184, 4.244, 7.471], [8.165, 6.45, 11.604], [6.685, 1.392, 10.835], [0.202, 8.269, 10.384], [1.976, 1.609, 9.67], [7.179, 6.138, 12.846], [4.652, 3.972, 9.084], [5.486, 5.166, 9.744], [3.598, 0.368, 7.682], [8.024, 10.09, 8.426], [1.594, 8.036, 9.604], [4.366, 9.741, 10.919], [4.524, 2.376, 5.993], [1.084, 0.961, 5.761], [5.212, 10.276, 5.676], [9.383, 9.387, 5.873], [9.43, 9.031, 10.977], [9.876, 10.363, 11.767], [3.565, 1.584, 11.737], [1.238, 4.073, 5.859], [2.177, 0.593, 8.471], [4.113, 4.438, 7.65], [8.782, 7.909, 11.963], [6.049, 7.687, 5.662], [2.839, 7.665, 10.579], [2.629, 0.649, 5.28], [8.314, 9.453, 9.876], [6.558, 1.546, 12.436], [6.734, 9.429, 7.663], [9.28, 9.691, 7.478], [1.032, 0.646, 7.349], [7.947, 3.523, 9.824], [9.557, 2.509, 11.541], [1.408, 6.565, 8.882], [10.432, 10.447, 5.18], [4.257, 4.004, 6.092], [6.053, 3.01, 12.805], [9.158, 5.152, 11.659], [4.517, 6.899, 13.465], [4.416, 5.325, 13.611], [0.467, 5.274, 8.491], [4.047, 0.148, 12.224], [2.745, 9.271, 18.636], [4.933, 7.483, 12.035], [6.55, 6.152, 5.976], [5.399, 10.3, 24.125], [7.865, 8.88, 22.782], [2.849, 10.423, 24.238], [1.364, 7.027, 20.419], [7.228, 0.492, 20.7], [0.134, 1.753, 22.189], [0.6, 1.744, 19.849], [-0.128, 10.451, 24.281], [9.701, 1.877, 23.928], [1.44, 3.58, 20.53], [0.147, 8.67, 22.257], [4.042, 6.743, 19.748], [9.468, 5.214, 23.796], [-0.016, 2.932, 16.032], [0.681, 8.536, 14.628], [9.478, 2.97, 19.797], [3.989, 4.086, 20.428], [-0.1, 5.227, 22.03], [2.96, 7.081, 24.166], [7.889, 5.028, 22.612], [5.836, 1.898, 19.89], [0.464, 3.54, 24.075], [8.334, 6.906, 24.256], [6.62, 10.485, 22.555], [9.03, 8.53, 19.914], [7.986, 1.129, 13.113], [5.309, 5.574, 22.151], [3.496, 2.938, 17.485], [5.429, 1.824, 22.32], [4.419, 8.981, 19.989], [4.104, 8.763, 23.677], [1.794, 3.536, 22.549], [7.725, 7.23, 18.831], [2.617, 8.79, 22.262], [1.505, 10.486, 22.632], [2.561, 4.742, 18.026], [4.156, 1.577, 23.929], [8.06, 10.233, 19.011], [7.158, 6.58, 20.703], [9.526, 8.556, 23.833], [0.274, 6.966, 24.137], [5.254, 8.841, 21.912], [2.694, 5.328, 22.322], [6.954, 3.721, 20.437], [5.682, 2.267, 24.937], [5.555, 5.229, 20.054], [4.511, 0.446, 20.018], [8.551, 3.486, 24.637], [6.83, 6.855, 22.739], [8.847, 4.612, 20.601], [7.94, 1.396, 23.207], [3.054, 7.371, 14.033], [4.223, 5.464, 23.831], [5.501, 3.761, 14.561], [6.303, 5.937, 18.254], [1.268, 10.437, 20.61], [9.039, 5.684, 18.992], [3.38, 3.541, 24.0], [6.139, 8.765, 19.113], [0.306, 8.26, 17.706], [3.737, 3.654, 15.65], [5.452, 7.293, 24.113], [2.634, 1.672, 22.408], [1.587, 6.99, 22.568], [9.786, 8.786, 16.111], [5.184, 3.223, 18.419], [5.912, 4.819, 24.617], [9.931, 0.348, 18.888], [0.503, 8.745, 19.627], [6.4, 2.41, 15.548], [2.477, 5.255, 19.902], [6.741, 3.334, 23.698], [8.574, 7.417, 15.163], [2.354, 8.941, 14.514], [2.593, 10.497, 17.309], [3.222, 9.178, 16.03], [6.763, 5.164, 15.365], [4.069, 6.705, 16.889], [1.599, 3.294, 11.854], [8.062, 3.526, 17.234], [6.928, 1.199, 18.296], [1.97, 1.65, 18.337], [-0.049, 1.309, 15.525], [1.188, 10.679, 16.17], [8.081, 8.786, 17.45], [3.965, 1.015, 16.927], [5.486, 0.412, 12.993], [9.116, 10.686, 15.828], [7.196, 6.624, 14.52], [6.159, 10.411, 15.774], [1.512, 4.458, 13.992], [2.983, 10.024, 13.277]]}, "run_times": ["melt and quench of 2 cells with the learned potential PET-MAD, 64 runs (164 atoms): 2,034 to 4,594 s each on 4 vCPUs (AMD EPYC, Intel Xeon).", "r²SCAN relaxation, 128 runs (164 atoms): 271 to 3,019 s each on 16 vCPUs (AMD EPYC, Intel Xeon).", "HSE06 single point, 4 runs (164 atoms): 438 to 837 s each on 16 vCPUs (AMD EPYC, Intel Xeon)."]}